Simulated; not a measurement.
{"formula": "TiV2", "space_group": "I4/mmm", "property": "altermagnetism and spin splitting", "method": {"name": "r²SCAN", "program": "dft", "known_error": "Its classing of a given order agreed with a second analysis for all 137 antiferromagnets in our tests, so it is as sure as the calculated order and structure."}, "notes": ["In the calculated order, spins are opposed in half of the V–V pairs at 2.68 Å and in all at 3.12 Å. The real crystal's pattern can be another.", "The remaining notes are on the crystal's structure and ground state.", "r²SCAN can give a metal moments that are too large, or that the real one lacks, and can choose the wrong order.", "r²SCAN's large moments on V made several metals' volumes over 5% too large in our tests."], "caution": "The crystal's structure or ground state is in some doubt; see the notes after the results.", "values": {"is_altermagnet": false, "largest_spin_moment_within_a_sphere_μB": 1.78}, "structure": {"cell": {"a": 3.118, "c": 9.501}, "sites": [["Ti", "2a", 0, 0, 0], ["V", "4e", 0, 0, 0.3306]], "relaxed_in": "r²SCAN", "starting_structure": "a calculated one from the Alexandria database"}, "ground_state": {"method": "r²SCAN", "program": "dft", "energy_above_hull_meV_per_atom": 0, "magnetic_order": "antiferromagnetic"}, "notes_on_the_results": {"notes": ["It isn't an altermagnet, since a translation takes one spin's atoms to the other's, which makes the two spins' bands the same at every k-point. None of the orders that were searched is one.", "The remaining notes are on the crystal's structure and ground state.", "In its magnetic order, a distortion strains the crystal by up to 1.7%, which is averaged out in the structure that is given."]}}